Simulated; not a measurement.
{"formula": "Li2TeO3", "space_group": "C2/c", "property": "effective masses", "method": {"name": "r²SCAN+rVV10 without spin–orbit coupling or phonons, as the bare bands' conductivity masses, averaged over each edge's carriers at 300 K", "program": "The DFT code and BoltzTraP2 26.3.1", "known_error": "We have no test on bands as narrow as its holes', whose masses depend strongly on the functional, and whose real carriers often hop as small polarons, while in our tests the electrons' masses of 12 semiconductors were 8% off HSE06's."}, "notes": ["The layers lie in the ab plane.", "A carrier's mass is the harmonic mean over directions.", "The distance to the next band is the least at one k-point, among the states within 0.1 eV of the edge.", "Values are capped at 50 mₑ. A heavier mass is only rough, and the interpolation's noise can make it far too light.", "Coordinates of k are in the reciprocal axes of the conventional cell.", "The remaining notes are on the crystal's structure and ground state.", "The gap in r²SCAN+rVV10 is typically 20 to 30% too narrow, by our tests."], "structure": {"cell": {"a": 4.993, "b": 9.501, "c": 13.363, "beta": 95.75}, "sites": [["Li", "8f", 0.2081, 0.2536, 0.3196], ["Li", "8f", 0.2087, 0.0616, 0.8168], ["Te", "8f", 0.2428, 0.4032, 0.9137], ["O", "8f", 0.1321, 0.4054, 0.6076], ["O", "8f", 0.1789, 0.053, 0.6687], ["O", "8f", 0.1824, 0.2449, 0.1712]], "relaxed_in": "r²SCAN+rVV10", "starting_structure": "a calculated one from the Materials Project"}, "values": {"electron_mass_mₑ": 2.1, "electron_masses_by_direction_mₑ": {"along a": 1.4, "along b": 1.4, "normal to the ab plane": "over 50"}, "electron_mass_within_layers_mₑ": 1.4, "electron_density_of_states_mass_mₑ": 3.8, "effective_density_of_conduction_states_at_300_K_per_cm3": 1.9e+20, "conduction_bottom_at": "zone-boundary point k = (0.5, 0.5, −0.5)", "distance_to_the_next_conduction_band_eV": 0.32, "hole_mass_mₑ": 4.5, "hole_masses_by_direction_mₑ": {"at 14° from [10−1]": 3.2, "along b": 4.0, "at 34° from the normal to the bc plane": 8.8}, "hole_mass_within_layers_mₑ": 4.5, "hole_density_of_states_mass_mₑ": 5.8, "effective_density_of_valence_states_at_300_K_per_cm3": 3.5e+20, "valence_top_at": "Γ", "distance_to_the_next_valence_band_eV": 0.0}, "ground_state": {"method": "r²SCAN+rVV10", "program": "dft", "energy_above_hull_meV_per_atom": 0, "magnetic_order": "none"}, "notes_on_the_results": {"notes": ["Electrons, whose edge lies at the zone-boundary point k = (0.5, 0.5, −0.5): 1.39 mₑ along a, 1.41 along b and 120 normal to the ab plane, with a harmonic mean of 2.09. Within the layers the mass runs from 1.39 mₑ along a to 1.41 along b, with a harmonic mean of 1.40. Their density-of-states mass, with all bands and valleys, is 3.82 mₑ. At the edge's own wavevector, the next band lies 0.50 eV higher. Among the states within 0.1 eV of the edge, that vertical distance falls to about 0.32 eV."]}, "run_times": {"this_property": ["r²SCAN+rVV10 single point with band energies, 5 runs (24 atoms, 30 k-points): from 10 s (bands at 67 k-points) to 30 s (bands at 320 k-points) on 16 vCPUs (AMD EPYC), summing to 1.9 min.", "r²SCAN+rVV10 single point with band energies (24 atoms, 30 k-points, bands at 1 k-point): 14 s on 4 vCPUs (AMD EPYC).", "BoltzTraP2, band interpolation and Boltzmann transport (24 atoms, 5 bands, 506 irreducible k-points): 8 s on 4 vCPUs (AMD EPYC).", "Together these used 31 vCPU-minutes."]}}